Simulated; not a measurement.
{"formula": "Sr3Sc2Bi4", "space_group": "C2/m", "property": "relaxed structure and formation energy", "method": {"name": "r²SCAN+rVV10", "program": "our DFT code"}, "notes": ["A learned potential took the relaxation's first steps, and DFT finished it. No distortion of lower symmetry was looked for, except any that an order of spins or orbitals brings, so the crystal may be unstable against one.", "The values with spin–orbit coupling rest on a further run, with no atom moved. All the others leave it out. In our tests on six compounds, our DFT code and VASP differed by 0.01 eV per atom on average in the coupling's effect on the formation energy.", "The hull is built from a list of measured and predicted phases of these elements, in the same method. Most of those were relaxed by a learned potential and then loosely by DFT, which in a few left the potential's cell as it was.", "In our tests the cohesive energies of 22 transition metals missed by 0.4 eV per atom on average, and a compound carries its elements' errors in proportion.", "Without spin–orbit coupling, which lowers free atoms of Tl, Pb, Bi and Po, the cohesive energy is too high.", "A label such as Sr1 counts that element's sites, in the structure's order.", "Our list of phases has no other structure of this formula, so none was compared."], "values": {"formation_energy_eV_per_atom": -0.921, "energy_above_hull_meV_per_atom": 83, "cohesive_energy_eV_per_atom": 3.64, "band_gap_eV": 0.0, "states_at_fermi_level_per_eV_per_atom": null, "unenhanced_sommerfeld_coefficient_mJ_per_K2_per_mol_of_atoms": null, "density_g_per_cm3": 6.33, "volume_Å3_per_atom": 34.65, "magnetic_order": "none", "formation_energy_with_spin_orbit_eV_per_atom": -0.901, "band_gap_with_spin_orbit_eV": 0.0, "states_at_fermi_level_with_spin_orbit_per_eV_per_atom": null, "dimensions_of_bonding": 3, "is_polar": false, "nearest_neighbours_Å": {"Sc–Bi": 2.86, "Sr–Bi": 3.32}, "neighbours": {"Sr1": "6 Bi (4 at 3.32 and 2 at 3.57 Å) and 4 Sc at 3.81 Å", "Sr2": "7 Bi at 3.52 to 3.67 Å", "Sc": "4 Bi (1 at 2.86, 2 at 2.96 and 1 at 2.98 Å), 2 Sc at 3.56 Å and 2 Sr at 3.81 Å", "Bi1": "3 Sc (2 at 2.96 and 1 at 2.98 Å) and 4 Sr (2 at 3.56, 1 at 3.57 and 1 at 3.59 Å)", "Bi2": "1 Sc at 2.86 Å, 6 Sr (2 at 3.32, 2 at 3.52 and 2 at 3.67 Å) and 1 Bi at 3.54 Å"}, "lowest_mixture_of_other_formulas": [{"formula": "Sr3Bi2", "space_group": "R-3", "share_of_atoms": 0.556, "formation_energy_eV_per_atom": -1.116, "structure_is_by_analogy": true}, {"formula": "ScBi", "space_group": "P6_3/mmc", "share_of_atoms": 0.444, "formation_energy_eV_per_atom": -0.864, "structure_is_from": "our own calculations"}], "energy_above_that_mixture_meV_per_atom": 83}, "structure": {"cell": {"a": 17.237, "b": 4.727, "c": 8.183, "beta": 110.68}, "sites": [["Sr", "2a", 0, 0, 0], ["Sr", "4i", 0.1258, 0, 0.5505], ["Sc", "4i", 0.3286, 0, 0.01], ["Bi", "4i", 0.2191, 0, 0.222], ["Bi", "4i", 0.4893, 0, 0.277]], "relaxed_in": "r²SCAN+rVV10", "before_relaxation": {"source": "a calculated one from the Alexandria database", "space_group": "C2/m", "cell": {"a": 17.244, "b": 4.813, "c": 8.17, "beta": 110.26}, "sites": [["Sr", "2a", 0, 0, 0], ["Sr", "4i", 0.1271, 0, 0.5575], ["Sc", "4i", 0.3285, 0, 0.0075], ["Bi", "4i", 0.2185, 0, 0.2232], ["Bi", "4i", 0.4922, 0, 0.28]]}}, "notes_on_the_results": {"notes": ["The formation energy is relative to fcc Sr (ferromagnetic in r²SCAN+rVV10, unlike the real metal; the moments lower that metal by about 8 meV per Sr atom), hcp Sc (ferromagnetic in r²SCAN+rVV10, unlike the real metal; the moments lower that metal by about 40 meV per Sc atom) and rhombohedral Bi.", "Weak moments appear on a coarse mesh of k-points, but the finest leaves only a net 0.12 μB in its cell of 9 atoms, which counts as a trace.", "No value is given for the states at the Fermi level or the Sommerfeld coefficient, since the states vary too steeply with energy there for an average to describe them."], "on_the_method": {"known_error": "On compounds with a large volume per atom in our tests, it missed measured formation enthalpies by 0.06 eV per atom and volumes by 1.7% on average. Its competing phases and elements may have used any of our builds. Put on one zero, their energies agreed within 0.13 meV per atom in nine of ten, but about one magnetic run in fifty ended in another state."}}, "run_times": {"relaxation_and_ground_state": ["The learned potential PET-MAD, first guess at the structure, which DFT may not use (9 atoms): 16 s on 4 vCPUs (AMD EPYC).", "Our DFT code, r²SCAN+rVV10 single point, 2 runs (9 atoms): 24 s (120 k-points, light settings) and 29 s (36 k-points, spin-polarised) on 4 vCPUs (Intel Xeon).", "Our DFT code, r²SCAN+rVV10 single point, 10 runs (spin-polarised): from 7 s (9 atoms, 120 k-points, light settings) to 22 s (9 atoms, 324 k-points) on 16 vCPUs, summing to 1.9 min.", "Our DFT code, r²SCAN+rVV10 relaxation (9 atoms, 135 k-points, spin-polarised, 7 steps): 24 s on 16 vCPUs (AMD EPYC).", "Our DFT code, r²SCAN+rVV10 single point with band energies (9 atoms, 160 k-points, bands at 204 k-points): 9 s on 16 vCPUs (AMD EPYC).", "Our DFT code, r²SCAN+rVV10 single point with density of states (9 atoms, 72 k-points, 576-point k-mesh for the density of states): 18 s on 16 vCPUs (Intel Xeon).", "Our DFT code, r²SCAN+rVV10+SOC single point with density of states (9 atoms, 72 k-points, 576-point k-mesh for the density of states): 38 s on 16 vCPUs (AMD EPYC).", "Together these used 58 vCPU-minutes."]}}